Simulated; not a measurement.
{"material": "amorphous SiO₂/largely crystalline HfO₂ with an oxide layer of 75% Ta and 25% Zr", "family": "dipole layers between amorphous silica and largely crystalline hafnia", "design": {"dopant": "Zr", "codopant": "Ta", "share": 75}, "added_cations_1e14_per_cm2": {"Ta": 5.44, "Zr": 1.81}, "method": "Learned potentials made this structure. NEP89 quenched the two films, and PET-MAD relaxed them, and then, with every mass set to 25 u, melted the middle of the stack at 5000 K, held it at 3200 K for 4.5 ps, cooled it to 1400 K in 9 ps and then to 100 K, and relaxed it. r²SCAN at 500 eV (PAW, Γ point, dipole correction) then relaxed it for up to 12 steps, towards 0.12 eV/Å. Atoms tagged 0 stayed where the potentials put them, and those tagged 2 moved as one body. The undoped stacks' and crystalline oxides' values were calculated beforehand in the DFT code, with the same PAW files. A threshold shift is the vacuum step of a blank, which is the same stack with a layer of HfO₂, less this stack's.", "check_against_measurements": "This method missed its check: for six elements, differences between mean shifts were 0.32 V off, where 0.25 was allowed and predicting no change gives 0.44. That supports a large change's direction, and not its size. The other quantities are unchecked. No measured shift was compared for Zr.", "limits": "There is no silicon channel, gate metal or fixed charge, and the layer was put at the interface by hand. The potentials have no explicit long-range electrostatics. PET-MAD's energies favour large dipoles more than r²SCAN's do, so it probably exaggerates differences between layers. The slab's free faces can set its gap. The melt's height is fixed by an assumed volume for each oxide, which the added thickness mostly repeats.", "note": "This is one small glass. Its step scatters from glass to glass by 0.6 to 1.2 V, depending on the layer, so only the mean of many is a prediction. A state's shares are as the DFT code divides it among the atoms, and another division would give other shares.", "zero_of_the_shifts": "The blank only adds HfO₂ to HfO₂, which should shift nothing, yet its vacuum step lies 0.26 ± 0.05 V from that of the stack with no layer, for an unknown cause. So the zero of these shifts is unsure by about that much, and those from the blank were mostly more negative than the measured ones. This layer's mean shift is negative from the blank and positive from the stack with no layer, so the calculation doesn't show which way it moves a threshold.", "threshold_shift_of_all_cells_V": {"mean": -0.092, "standard_error": 0.071, "cells": 126, "mean_from_the_stack_with_no_layer": 0.18}, "r2SCAN": {"vacuum_step_hafnia_less_silica_eV": -1.92, "slab_gap_eV": 3.706, "highest_filled_state_shares": {"O": 0.96, "Si": 0.03, "Hf": 0.0, "Ta": 0.0, "Zr": 0.01}, "lowest_empty_state_shares": {"O": 0.36, "Si": 0.0, "Hf": 0.09, "Ta": 0.55, "Zr": 0.0}, "threshold_shift_V": 0.293, "largest_force_left_eV_per_angstrom": 0.105, "dopants": {"Ta": {"effective_coordination_number": 5.1, "oxygen_bond_angstrom": 1.935, "share_of_its_oxygens_on_Si": 0.23, "share_of_its_oxygens_on_Hf": 0.54}, "Zr": {"effective_coordination_number": 4.8, "oxygen_bond_angstrom": 2.034, "share_of_its_oxygens_on_Si": 0.9, "share_of_its_oxygens_on_Hf": 0.0}}, "Si_O_Si_bridges": 39, "oxygens_on_one_Si": 18, "O_O_bonds": 0}, "structure_from_the_learned_potentials": {"cell_angstrom": [10.5, 10.5, 30.0], "elements": "O O O Si O Si Si Si O O O O O O Si O Si Si O O O O O O Si O Si O O Si Si Si O Si O O O Si Si O O O O O O O O Si O O O Si O Si O O O O O O Si O Si O Si O Si O Si O Si O O O O O O O Hf O O O O O O Hf Hf Hf O Hf O Hf O O Hf O O O O O O O O O O Hf O O Hf O O O O Hf O Hf Hf O O O O Hf O Hf O O Hf O O O Hf Hf O O Hf Hf Hf Hf O Hf Hf O O Hf Ta O O O Ta O O Zr O Ta O Zr O O O O O O Ta O O O Ta O O O Ta", "tags": "101000111111111001111000110001010101111100111011101011100000001001110000112112112122122211111222121211211222112211112222212112211111212222212221111111111111111111111111111", "positions_angstrom": [[7.422, 8.285, 10.736], [4.009, 0.845, 5.969], [3.371, 8.149, 11.34], [4.506, 9.771, 6.084], [3.148, 3.468, 6.436], [2.521, 4.906, 7.033], [3.351, 4.649, 9.918], [8.634, 3.032, 9.333], [0.787, 10.189, 12.037], [9.498, 8.159, 16.755], [1.574, 4.64, 13.436], [6.483, 2.518, 15.794], [2.508, 5.616, 10.873], [9.543, 5.913, 17.557], [6.425, 4.286, 10.519], [4.399, 2.02, 8.329], [7.486, 9.611, 6.275], [3.734, 1.818, 9.856], [0.323, 9.85, 14.679], [2.77, 0.582, 10.373], [7.475, 1.282, 11.379], [7.993, 0.663, 6.134], [10.472, 0.589, 6.518], [8.596, 8.468, 5.861], [6.059, 0.549, 11.114], [8.516, 6.662, 12.486], [9.773, 7.464, 6.417], [3.448, 8.718, 5.373], [9.188, 4.302, 8.546], [2.247, 0.385, 11.917], [3.411, 1.947, 7.031], [8.694, 8.073, 11.722], [0.634, 7.739, 5.527], [4.512, 6.629, 15.123], [2.069, 1.305, 7.69], [9.499, 1.199, 13.225], [8.969, 9.188, 12.865], [9.446, 6.622, 16.079], [2.148, 7.173, 11.143], [7.032, 3.197, 9.495], [2.666, 6.396, 6.325], [0.243, 10.16, 8.914], [9.842, 8.268, 10.632], [2.799, 3.137, 10.054], [1.355, 7.099, 12.63], [9.349, 5.873, 6.344], [5.79, 10.087, 9.839], [10.171, 10.201, 13.23], [1.511, 7.731, 9.759], [8.902, 1.745, 8.412], [4.871, 4.575, 10.403], [9.834, 4.478, 7.058], [5.64, 6.977, 11.935], [1.44, 6.178, 13.96], [9.375, 3.076, 10.812], [1.863, 9.152, 7.213], [10.144, 7.732, 7.994], [6.03, 9.548, 5.502], [9.42, 3.087, 6.252], [0.948, 4.583, 7.206], [9.185, 1.55, 6.812], [3.348, 5.159, 8.39], [6.374, 7.066, 10.496], [7.209, 9.273, 7.838], [2.166, 7.961, 6.098], [6.863, 3.888, 12.036], [0.175, 8.529, 9.304], [8.508, 3.793, 13.79], [1.078, 0.036, 7.574], [4.611, 9.432, 7.682], [5.838, 8.989, 8.636], [5.655, 7.423, 9.024], [6.283, 2.772, 18.8], [5.93, 10.169, 12.44], [1.669, 4.284, 24.575], [3.502, 5.728, 18.94], [8.266, 0.506, 20.421], [4.108, 0.774, 24.625], [9.874, 0.965, 19.159], [4.423, 3.964, 17.232], [1.704, 2.537, 22.618], [4.525, 1.069, 17.145], [1.668, 0.783, 24.571], [6.921, 7.778, 24.576], [5.757, 0.859, 20.939], [5.546, 4.278, 23.102], [0.298, 4.28, 23.099], [8.214, 6.027, 24.199], [8.977, 5.69, 20.015], [7.166, 2.299, 20.58], [2.662, 9.997, 18.558], [2.235, 6.093, 20.597], [1.024, 6.175, 18.976], [4.111, 4.276, 24.626], [5.545, 0.776, 23.103], [9.359, 0.779, 24.627], [3.36, 4.285, 20.83], [1.706, 9.528, 22.617], [2.573, 2.137, 15.834], [9.362, 4.278, 24.625], [0.522, 0.832, 20.901], [0.372, 7.799, 20.913], [9.677, 2.531, 22.809], [1.784, 7.987, 16.953], [5.516, 9.726, 18.987], [8.212, 9.526, 24.201], [9.682, 9.532, 22.812], [4.429, 2.526, 22.812], [6.8, 9.507, 20.46], [0.724, 4.27, 20.865], [6.956, 6.029, 22.616], [9.68, 6.029, 22.806], [5.88, 7.748, 21.04], [2.552, 6.211, 17.202], [0.069, 9.448, 18.905], [10.221, 4.429, 18.978], [8.211, 2.528, 24.202], [4.431, 9.525, 22.809], [6.957, 9.523, 22.618], [6.92, 4.28, 24.572], [1.67, 7.777, 24.569], [7.704, 2.54, 17.359], [1.707, 6.025, 22.613], [9.831, 7.5, 19.079], [8.009, 8.038, 19.689], [4.431, 6.026, 22.809], [0.295, 0.782, 23.102], [8.846, 2.896, 19.556], [3.751, 2.476, 19.244], [6.03, 4.202, 20.946], [1.768, 9.468, 20.425], [2.143, 2.548, 20.579], [9.362, 7.776, 24.622], [0.89, 2.582, 18.913], [0.298, 7.778, 23.097], [5.549, 7.776, 23.102], [2.962, 6.026, 24.198], [2.961, 2.528, 24.201], [4.111, 7.776, 24.626], [7.064, 6.199, 20.436], [2.962, 9.525, 24.2], [6.954, 2.527, 22.619], [6.918, 0.777, 24.572], [0.543, 9.422, 16.597], [4.148, 0.497, 18.962], [4.736, 8.109, 14.571], [0.432, 0.857, 17.208], [3.065, 0.629, 20.71], [2.175, 2.956, 13.964], [0.439, 2.756, 14.851], [7.156, 5.686, 10.176], [4.627, 8.754, 12.736], [8.138, 6.227, 15.287], [8.487, 2.546, 12.387], [1.518, 4.405, 17.082], [7.339, 5.476, 13.58], [2.961, 7.915, 20.604], [0.262, 6.412, 15.07], [9.548, 3.35, 17.139], [6.131, 5.528, 18.864], [3.257, 10.261, 12.966], [4.417, 6.615, 16.714], [4.612, 2.604, 16.038], [4.056, 3.131, 14.226], [4.979, 1.762, 10.905], [5.508, 5.572, 14.448], [4.738, 4.26, 19.268], [2.822, 6.28, 14.881], [8.332, 0.82, 17.763], [1.955, 1.932, 12.473], [0.847, 2.673, 16.661]]}, "structure_after_r2SCAN": {"cell_angstrom": [10.5, 10.5, 30.0], "elements": "O O O Si O Si Si Si O O O O O O Si O Si Si O O O O O O Si O Si O O Si Si Si O Si O O O Si Si O O O O O O O O Si O O O Si O Si O O O O O O Si O Si O Si O Si O Si O Si O O O O O O O Hf O O O O O O Hf Hf Hf O Hf O Hf O O Hf O O O O O O O O O O Hf O O Hf O O O O Hf O Hf Hf O O O O Hf O Hf O O Hf O O O Hf Hf O O Hf Hf Hf Hf O Hf Hf O O Hf Ta O O O Ta O O Zr O Ta O Zr O O O O O O Ta O O O Ta O O O Ta", "tags": "101000111111111001111000110001010101111100111011101011100000001001110000112112112122122211111222121211211222112211112222212112211111212222212221111111111111111111111111111", "positions_angstrom": [[7.427, 8.27, 10.727], [4.009, 0.845, 5.969], [3.642, 7.942, 11.14], [4.506, 9.771, 6.084], [3.148, 3.468, 6.436], [2.521, 4.906, 7.033], [3.322, 4.624, 9.899], [8.62, 3.033, 9.32], [0.707, 10.193, 11.918], [9.561, 8.223, 16.604], [1.547, 4.709, 13.236], [6.444, 2.557, 15.62], [2.412, 5.588, 10.79], [9.496, 5.953, 17.339], [6.394, 4.265, 10.456], [4.399, 2.02, 8.329], [7.486, 9.611, 6.275], [3.714, 1.796, 9.829], [0.373, 9.864, 14.57], [2.754, 0.537, 10.287], [7.446, 1.298, 11.353], [7.993, 0.663, 6.134], [10.472, 0.589, 6.518], [8.596, 8.468, 5.861], [6.034, 0.561, 11.114], [8.615, 6.582, 12.365], [9.773, 7.464, 6.417], [3.448, 8.718, 5.373], [9.188, 4.302, 8.546], [2.192, 0.324, 11.81], [3.411, 1.947, 7.031], [8.729, 8.023, 11.675], [0.634, 7.739, 5.527], [4.52, 6.595, 15.072], [2.069, 1.305, 7.69], [9.444, 1.179, 13.196], [8.968, 9.133, 12.835], [9.44, 6.713, 15.882], [2.259, 7.177, 11.043], [7.007, 3.171, 9.444], [2.666, 6.396, 6.325], [0.243, 10.16, 8.914], [9.862, 8.209, 10.583], [2.776, 3.112, 10.036], [1.538, 7.224, 12.567], [9.349, 5.873, 6.344], [5.775, 10.065, 9.862], [10.14, 10.197, 13.157], [1.593, 7.858, 9.74], [8.902, 1.745, 8.412], [4.838, 4.587, 10.405], [9.834, 4.478, 7.058], [5.832, 6.846, 11.992], [1.478, 6.218, 13.834], [9.353, 3.077, 10.803], [1.863, 9.152, 7.213], [10.144, 7.732, 7.994], [6.03, 9.548, 5.502], [9.42, 3.087, 6.252], [0.948, 4.583, 7.206], [9.185, 1.55, 6.812], [3.348, 5.159, 8.39], [6.418, 7.021, 10.463], [7.209, 9.273, 7.838], [2.166, 7.961, 6.098], [6.83, 3.878, 11.973], [0.199, 8.54, 9.282], [8.446, 3.836, 13.752], [1.078, 0.036, 7.574], [4.611, 9.432, 7.682], [5.838, 8.989, 8.636], [5.655, 7.423, 9.024], [6.178, 2.747, 18.634], [5.898, 10.212, 12.466], [1.615, 4.302, 24.375], [3.457, 5.733, 18.806], [8.188, 0.516, 20.213], [4.053, 0.793, 24.425], [9.797, 0.988, 18.968], [4.35, 4.003, 17.048], [1.65, 2.555, 22.419], [4.443, 1.104, 16.898], [1.614, 0.802, 24.372], [6.866, 7.796, 24.376], [5.705, 0.873, 20.767], [5.491, 4.296, 22.902], [0.243, 4.299, 22.9], [8.159, 6.045, 24.0], [8.922, 5.73, 19.795], [7.102, 2.303, 20.388], [2.506, 10.065, 18.272], [2.179, 6.103, 20.413], [0.97, 6.228, 18.804], [4.056, 4.295, 24.426], [5.491, 0.794, 22.903], [9.304, 0.798, 24.428], [3.312, 4.267, 20.671], [1.652, 9.547, 22.418], [2.509, 2.271, 15.668], [9.307, 4.297, 24.426], [0.46, 0.853, 20.717], [0.29, 7.845, 20.724], [9.622, 2.55, 22.61], [1.806, 7.972, 16.809], [5.402, 9.758, 18.778], [8.158, 9.545, 24.001], [9.628, 9.55, 22.612], [4.374, 2.545, 22.612], [6.703, 9.523, 20.241], [0.677, 4.296, 20.659], [6.901, 6.048, 22.417], [9.626, 6.047, 22.606], [5.817, 7.765, 20.837], [2.513, 6.196, 17.065], [0.016, 9.486, 18.722], [10.182, 4.463, 18.759], [8.156, 2.547, 24.003], [4.376, 9.544, 22.61], [6.902, 9.541, 22.419], [6.866, 4.299, 24.373], [1.616, 7.796, 24.369], [7.635, 2.582, 17.2], [1.652, 6.044, 22.414], [9.754, 7.531, 18.862], [7.929, 8.067, 19.468], [4.376, 6.045, 22.61], [0.24, 0.8, 22.902], [8.758, 2.929, 19.342], [3.655, 2.49, 19.023], [5.967, 4.215, 20.757], [1.686, 9.48, 20.222], [2.07, 2.55, 20.375], [9.308, 7.795, 24.422], [0.8, 2.577, 18.734], [0.243, 7.796, 22.898], [5.494, 7.794, 22.903], [2.907, 6.044, 23.998], [2.906, 2.546, 24.001], [4.056, 7.794, 24.426], [7.013, 6.225, 20.219], [2.907, 9.543, 24.0], [6.9, 2.545, 22.42], [6.863, 0.796, 24.373], [0.636, 9.47, 16.492], [4.032, 0.518, 18.693], [4.728, 8.053, 14.462], [0.313, 0.917, 17.003], [3.004, 0.62, 20.468], [2.129, 3.017, 13.782], [0.385, 2.854, 14.649], [7.154, 5.641, 10.073], [4.674, 8.71, 12.642], [8.109, 6.414, 15.09], [8.449, 2.566, 12.37], [1.392, 4.417, 17.039], [7.287, 5.528, 13.446], [2.885, 7.94, 20.393], [0.272, 6.463, 14.904], [9.46, 3.383, 16.94], [6.086, 5.513, 18.67], [3.18, 10.076, 12.802], [4.387, 6.663, 16.65], [4.579, 2.667, 15.823], [4.021, 3.14, 14.013], [4.932, 1.751, 10.906], [5.503, 5.498, 14.456], [4.679, 4.257, 19.1], [2.835, 6.197, 14.806], [8.242, 0.861, 17.58], [1.95, 1.861, 12.391], [0.748, 2.71, 16.464]]}, "run_times": ["melt and quench of 2 cells with the learned potential PET-MAD, 64 runs (171 atoms): 2,105 to 7,622 s each on 4 vCPUs (AMD EPYC, Intel Xeon).", "r²SCAN relaxation, 127 runs (171 atoms): 131 to 678 s each on 16 vCPUs (AMD EPYC, Intel Xeon).", "HSE06 single point, 4 runs (171 atoms): 549 to 724 s each on 16 vCPUs (AMD EPYC)."]}